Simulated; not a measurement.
{"formula": "K2Ni2(SO4)3", "space_group": "P2_13", "property": "a calculation that gave no result", "of": {"calculation": "magnetocrystalline anisotropy", "settings": {"functional": "r2SCAN", "self-consistent": false}}, "method": {"name": "magnetocrystalline anisotropy, for the crystal as relaxed in r²SCAN+U (U = 2.4 eV on Ni)", "program": "dft"}, "notes": ["The remaining notes are on the crystal's structure and ground state.", "In our tests on oxides of divalent Mn or Ni, the gap in r²SCAN with a U was mostly too narrow, by up to 1.8 eV.", "r²SCAN+U can choose the wrong magnetic order, or give one to a crystal that really has none."], "caution": "The crystal's structure or ground state is in some doubt; see the notes after the results.", "structure": {"cell": {"a": 9.853}, "sites": [["K", "4a", 0.0499, 0.0499, 0.0499], ["K", "4a", 0.8151, 0.8151, 0.8151], ["Ni", "4a", 0.3358, 0.3358, 0.3358], ["Ni", "4a", 0.5938, 0.5938, 0.5938], ["S", "12b", 0.0207, 0.2175, 0.3774], ["O", "12b", 0.0049, 0.5547, 0.7562], ["O", "12b", -0.0003, 0.0757, 0.3308], ["O", "12b", 0.0357, 0.8101, 0.2256], ["O", "12b", 0.096, 0.8349, 0.7422]], "relaxed_in": "r²SCAN+U (U = 2.4 eV on Ni)", "starting_structure": "a measured one from the Crystallography Open Database"}, "ground_state": {"method": "r²SCAN+U", "program": "dft", "energy_above_hull_meV_per_atom": 0, "magnetic_order": "antiferromagnetic", "kind_of_order_is_decided_in_this_method": false}, "notes_on_the_results": {"notes": ["The anisotropy is not settled, since the spins' response to spin–orbit coupling comes out unstable. An unstable response may be the method's fault, or the calculated collinear order may be no minimum.", "The remaining notes are on the crystal's structure and ground state.", "The magnetic order is undecided, since the lowest states are too close to rank with confidence."]}, "run_times": {"this_calculation": ["r²SCAN single point with force-theorem magnetic anisotropy, stopped by an error, 2 runs (76 atoms, 3×3×3 k-mesh, spin-polarised): 9.0 to 20 min each on 16 vCPUs.", "r²SCAN single point with force-theorem magnetic anisotropy, stopped by an error (76 atoms, 3×3×3 k-mesh, spin-polarised): 20 min on 32 vCPUs (Intel Xeon).", "Together these used 18 vCPU-hours."]}}